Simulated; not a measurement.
{"molecule": "Zr(SiH3)(NMe2)3", "what": "The cross section and rate for the ionisation of tris(dimethylamido)(silyl)zirconium by electrons, with its polarisability, in the gas", "formula": "C6H21N3SiZr", "ligands": {"SiH3": "silyl", "NMe2": "dimethylamido"}, "about": "Each species is calculated as one molecule in vacuum, in its lowest form found. Molecules are chosen to fill series, and some have never been made.", "series": ["The ions of M(SiH3)(NMe2)3, in the gas", "The ions of Zr(NMe2)3X, in the gas", "The ions of Zr(SiH3)X3, in the gas", "The ions of Zr(SiH3)₄₋ₙ(NMe2)ₙ, in the gas"], "method": {"structure": "The lowest form found of the neutral, a singlet, from starts that the learned potential OrbMol-v2 proposed. It was relaxed in ωB97X-D3(BJ), in PySCF.", "cross_section": "The binary-encounter-Bethe (BEB) model of Kim and Rudd (Phys. Rev. A 50, 3954), a formula with no fitted constant, on the binding and kinetic energies of Hartree–Fock orbitals from PySCF 2.15.1. Those are in def2-TZVP. The level with the largest share (97%) of the orbital that ωB97X-D3(BJ)'s ion lacks is moved to ωB97M-V's vertical ionisation energy, as is any that lies above that, and the others keep Hartree–Fock's energies, which are often too deep. The rates depend strongly on those levels, so they're rougher than the peak. It's the total over all the ions that a collision gives, but leaves out excitation followed by autoionisation. Orbitals of like energies are listed together. Atoms beyond Ne have that basis uncontracted, and SBKJC core potentials, after Huo and Kim (Chem. Phys. Lett. 319, 576). Ionisation from those cores is left out.", "on_G₀W₀'s_levels": "The same sum, on ωB97X-D3(BJ)'s orbitals in that basis, with their binding energies from PySCF's G₀W₀ (density-fitted, by analytic continuation), and with no level moved. Each estimates a band of the photoelectron spectrum, without spin–orbit coupling, though beyond about 20 eV a real band often breaks up into satellites. Levels that DFT puts deeper than 40 eV only keep DFT's energies, and are marked so. A level's make-up is Löwdin's, in the free atoms' orbitals.", "dipole_and_polarisability": "ωB97M-V without its VV10 term, in PySCF, with all electrons in x2c-TZVPPall and diffuse functions. The polarisability is the electronic part alone, from the dipole in small static fields."}, "checks_against_measurements": ["On 1 measured peak cross section of a transition metal's compound, BEB on Hartree–Fock's levels is off by 0.30 Å² (2.0%), but that is too few to judge. BEB on G₀W₀'s levels is off by 9.7%.", "The rates, and the cross sections away from the peak, aren't checked.", "On 23 measured first photoelectron bands of transition metals' compounds (mostly closed shells), G₀W₀ is off by a mean of 0.25 eV (2.6%) and at most 0.7 eV, which passes the limit of 5% that was set beforehand. Their deeper levels aren't checked.", "On 16 measured polarisabilities (of hydrides, halides, three metallocenes and OsO4), ωB97M-V is off by a mean of 0.31 Å³ (3.6%), which passes the limit of 6% that was set beforehand, as do its trends. It had no case like this one, so this counts as unchecked."], "vertical_ionisation_energy_eV": {"ωB97M-V": 8.01, "PBE0-D3(BJ)": 7.55, "r²SCAN-D4": 7.22, "B2GP-PLYP-D3(BJ)": 7.77}, "Hartree–Fock_orbitals_[binding_eV,kinetic_eV,electrons]": [[8.8, 17.0, 2, "moved to the ionisation energy"], [9.6, 38.9, 6], [11.9, 14.7, 4], [12.5, 41.9, 6], [14.1, 33.5, 6], [14.9, 27.5, 6], [16.4, 33.5, 6], [16.9, 26.0, 2], [17.0, 28.1, 8], [17.6, 26.6, 2], [18.2, 9.7, 2], [22.5, 40.1, 6], [26.0, 36.7, 6], [32.0, 47.3, 6], [41.2, 40.3, 6], [68.3, 27.7, 2], [306.3, 436.0, 12], [422.7, 601.9, 6]], "BEB_cross_section_Å²": {"10 eV": 0.8, "12 eV": 2.22, "15 eV": 5.4, "20 eV": 12.1, "30 eV": 22.1, "50 eV": 30.1, "70 eV": 31.7, "100 eV": 30.7, "200 eV": 24.2, "500 eV": 14.1, "1000 eV": 8.54}, "its_peak": {"eV": 72, "Å²": 31.7}, "BEB_rate_coefficient_for_Maxwellian_electrons_m³_per_s": {"kT = 2 eV": {"value": 1.2e-15, "with_the_methods'_highest_and_lowest_ionisation_energies": [1.2e-15, 1.7e-15]}, "kT = 3 eV": {"value": 8.1e-15, "with_the_methods'_highest_and_lowest_ionisation_energies": [8.1e-15, 9.8e-15]}, "kT = 5 eV": {"value": 4.7e-14, "with_the_methods'_highest_and_lowest_ionisation_energies": [4.7e-14, 5.2e-14]}, "kT = 10 eV": {"value": 2.3e-13, "with_the_methods'_highest_and_lowest_ionisation_energies": [2.3e-13, 2.4e-13]}}, "on_G₀W₀'s_levels": {"G₀W₀_levels_[binding_eV,kinetic_eV,electrons,make-up]": [[8.1, 20.0, 2, "52% Si 3p"], [8.5, 37.1, 2, "57% N 2p"], [8.6, 39.9, 4, "62% N 2p"], [11.1, 15.5, 4, "57% H 1s, 37% Si 3p"], [11.2, 43.1, 6, "43% N 2p"], [13.2, 33.8, 6, "52% C 2p, 34% H 1s"], [14.0, 28.1, 6, "59% C 2p, 37% H 1s"], [15.2, 33.9, 6, "49% C 2p, 26% N 2p"], [15.5, 30.5, 4, "49% C 2p, 23% H 1s"], [15.6, 27.0, 6, "52% C 2p, 25% H 1s"], [16.1, 26.5, 2, "45% C 2p, 24% H 1s"], [16.3, 9.6, 2, "48% Si 3s, 41% H 1s"], [19.9, 41.1, 6, "32% H 1s, 23% C 2p"], [23.0, 38.0, 6, "47% C 2s, 31% H 1s"], [27.1, 47.9, 6, "40% N 2s, 27% C 2s"], [35.8, 40.2, 6, "94% Zr 4p"], [59.9, 27.7, 2, "95% Zr 4s", "DFT's"], [280.3, 435.5, 12, "99% C 1s", "DFT's"], [391.7, 601.4, 6, "100% N 1s", "DFT's"]], "BEB_cross_section_Å²": {"10 eV": 1.29, "12 eV": 3.29, "15 eV": 7.37, "20 eV": 15.6, "30 eV": 26.8, "50 eV": 35.2, "70 eV": 36.6, "100 eV": 35.1, "200 eV": 27.3, "500 eV": 15.8, "1000 eV": 9.51}, "its_peak": {"eV": 69, "Å²": 36.6}, "BEB_rate_coefficient_for_Maxwellian_electrons_m³_per_s": {"kT = 2 eV": 1.7e-15, "kT = 3 eV": 1.1e-14, "kT = 5 eV": 6.1e-14, "kT = 10 eV": 2.8e-13}, "agreement": "Its first level, at 8.08 eV, is 1% above ωB97M-V's vertical ionisation energy. Its peak is 15% above that on Hartree–Fock's levels, and its rate at kT = 3 eV is 36% above theirs."}, "in_ωB97M-V": {"dipole_moment_D": 4.11, "mean_polarisability_Å³": 27.8}, "atoms_in_ωB97X-D3(BJ)_Å": "Zr 0.000 0.000 0.000; Si -1.133 1.306 -2.128; H -2.616 1.108 -2.257; H -0.587 0.898 -3.466; H -0.960 2.798 -2.099; C -0.246 -3.193 -0.364; N -0.758 -1.872 -0.083; C -2.189 -1.841 0.172; H -0.723 -3.636 -1.259; H 0.840 -3.151 -0.542; H -0.419 -3.885 0.483; H -2.468 -2.428 1.068; H -2.530 -0.800 0.340; H -2.770 -2.223 -0.688; C -0.009 2.380 1.597; N -0.596 1.050 1.621; C -1.469 0.819 2.749; H 0.618 2.511 0.693; H 0.637 2.569 2.476; H -0.781 3.170 1.557; H -0.930 0.932 3.710; H -2.320 1.528 2.760; H -1.877 -0.203 2.714; C 2.330 -0.687 -1.522; N 1.990 0.089 -0.340; C 3.123 0.748 0.268; H 3.027 -1.517 -1.294; H 1.418 -1.136 -1.966; H 2.784 -0.060 -2.311; H 2.803 1.314 1.157; H 3.891 0.019 0.593; H 3.610 1.455 -0.432", "run_times": ["ωB97X-D3(BJ) relaxations of a neutral species, with its vibrations, and its single points in four functionals and with spin–orbit coupling, and its ions at that structure, its Hartree–Fock orbitals and its dipole in small fields, in PySCF (32 atoms): 2,263 s on 16 vCPUs (AMD EPYC).", "ωB97X-D3(BJ) single points of a neutral and its cation, with the neutral's Hartree–Fock orbitals and G0W0 levels, in PySCF (32 atoms): 495 s on 16 vCPUs (AMD EPYC)."]}